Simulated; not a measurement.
{"formula": "MgCd7O8", "space_group": "P3m1", "property": "point defect", "of": {"defect": "interstitial H"}, "method": {"name": "HSE06 supercell at one k-point, with the atoms held where r²SCAN left them after a search in PBEsol, and corrected for its size", "program": "VASP 6.6.1, with our DFT code for the band gap and the permittivities, and pydefect 0.10.1 for the correction", "known_error": "Hydrogen's levels were 0.09 eV from measured ones on average in eight semiconductors."}, "notes": ["Only its likeliest places were calculated, so a lower one may have been missed. Only the nearest neighbours are listed, so longer bonds may be left out.", "A shallow level's depth isn't the hybrid's own, since the model takes its mass and permittivity from the study in r²SCAN.", "The remaining notes are on the crystal's structure and ground state.", "The gap of an oxide of Zn, Cd, In or tetravalent Sn in r²SCAN is often half the real one."], "caution": "Some of these results are doubtful; see the notes after them.", "structure": {"cell": {"a": 7.184, "c": 5.597}, "sites": [["Mg", "1a", 0, 0, 0], ["Cd", "1b", "1/3", "2/3", 0.4919], ["Cd", "3d", 0.5026, 0.4974, 0.9916], ["Cd", "3d", 0.8376, 0.1624, 0.498], ["O", "1a", 0, 0, 0.3512], ["O", "1b", "1/3", "2/3", 0.8873], ["O", "3d", 0.5019, 0.4981, 0.3877], ["O", "3d", 0.8464, 0.1536, 0.8947]], "relaxed_in": "r²SCAN", "starting_structure": "a calculated one, made by putting other elements into a structure from the Materials Project or the Crystallography Open Database and relaxing it with the learned potential PET-OMat"}, "values": {"host_band_gap_eV": 1.46, "stable_charges": [1, 0], "transition_levels": [{"charges": "+1/0", "above_valence_band_eV": 1.44, "below_conduction_band_eV": 0.02, "kind": "shallow donor"}]}, "ground_state": {"method": "r²SCAN", "program": "our DFT code", "energy_above_hull_meV_per_atom": 89, "magnetic_order": "none"}, "notes_on_the_results": {"notes": ["Charges from +1 to −1 were calculated, in a supercell of 96 atoms whose images lie 11.2 Å apart. There, at one mean-value k-point, away from Γ, VASP relaxed eleven defect structures with PBEsol, and then, with r²SCAN, the best at each charge that the defect held. A relaxation stops, often at its first step in the second functional, once it is predicted to gain under 4 meV more in the first or 8 meV in the second, and that gain is counted. One that runs out of steps may have up to 50 meV left. The size correction (after Kumagai and Oba) uses a static permittivity of 9.7 to 11.0 by axis, from our DFT code's perturbation theory with r²SCAN. That functional gives this crystal a direct gap of only 0.51 eV, so the permittivity is a rough one, from a coarse k-mesh that avoids the points of high symmetry.", "VASP then ran HSE06 on two of the defect's structures and on the perfect cell, with the atoms held. Those are the states that were stable in r²SCAN or might become so, and the hybrid hasn't tested any other charge. The valence-band top is the perfect cell's highest level, moved by r²SCAN's step from its k-point to the true top, and the gap of 1.5 eV is HSE06's by our DFT code.", "As the Fermi level rises through the gap, the defect's charge goes from +1 to 0. (+1/0) is shallow: no deeper state of its electron was found, and a hydrogen-like model with a calculated band mass of 0.15 free-electron masses binds it by roughly 0.02 eV. No negative state was found to be stable in the gap.", "Counting from the valence-band top, the study from r²SCAN's energies, in the same gap, has (+1/0) shallow, about 0.02 eV from the conduction-band bottom by a hydrogen-like model.", "At a charge of +1, it has 1 O at 0.99 Å.", "In HSE06 some of the charge is in a band at a charge of 0, so that state is left out.", "These further numbers aren't settled. A state at a charge of 0 isn't counted, since some of the charge is in a band. If it is counted, then by HSE06's own states, at +1 and 0, (+1/0) lies 0.39 eV inside the conduction band. The energy of so spread an electron depends on the cell. At its one k-point, the perfect crystal's lowest empty level lies 0.68 eV above the conduction-band bottom, and the electron gains up to 0.09 eV by exchange with itself."]}, "run_times": {"this_property": ["Our DFT code, r²SCAN single point (16 atoms, 48 k-points): 10 s on 4 vCPUs (Intel Xeon).", "Our DFT code, HSE06 single point (16 atoms, 80 k-points): 66 s on 16 vCPUs (AMD EPYC).", "Our DFT code, r²SCAN single point with band energies (16 atoms, 96 k-points, bands at 4 k-points): 20 s on 4 vCPUs (AMD EPYC).", "Our DFT code, r²SCAN DFPT permittivity and Born charges with their ground state (16 atoms, 36 k-points): 3.5 min on 16 vCPUs (AMD EPYC).", "Our DFT code, r²SCAN DFPT Γ-point phonons with their ground state (16 atoms, 36 k-points): 27 min on 16 vCPUs (AMD EPYC).", "pydefect, finite-size charge corrections, 12 runs: 2 to 3 s each on 4 vCPUs, summing to 35 s.", "Its runs, timed or not, include those on the perfect crystal, and the semilocal search for the defect's structures."]}}